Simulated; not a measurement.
{"formula": "ScAu6Zn5", "space_group": "Cmmm", "property": "orbital make-up of the electronic states", "method": {"name": "r²SCAN, with Löwdin's projections of the states", "program": "our DFT code", "known_error": "In our tests on 61 crystals, our DFT code and VASP agreed within 0.05 eV on a centre and 1 point on a share nine times in ten, but another choice of orbitals often changes a share by 10 to 60% of itself, and typically moves a centre by 0.1 eV, or by 0.3 for an early metal's d and 0.7 for a metal's p."}, "notes": ["Our DFT code projects the states on free atoms' orbitals, made orthogonal by Löwdin's method, and our own script averages over energy, so counts and shares are approximate.", "A shell's centre is the mean energy of the middle 80% of its filled states, over all its element's atoms, and its marks are the means around their 10% and 90% points. Its count includes its share of the bonds, so a formally empty shell has one too.", "In our tests against measurement (in arXiv:1505.05245 and arXiv:2007.11150), r²SCAN put the d states of Zn and Cd 1.6 to 3.2 eV too high.", "Energies are from the Fermi level, and states are counted down to −12 eV, or −17 for Sc 3d and Zn 3d. A shell may have gaps between its marks, so its centre is a mean and needn't be a level. Weight in a distant band can pull a mark far out, and the centre too.", "Densities of states are of both spins, and are converged to about 5%, except beside narrow peaks and in dips. Those at the Fermi level are averaged over about 0.1 eV, so beside a steep edge they take in its tail.", "The d shell of Sc is wide enough to take in part of the neighbours' states, so its weight in the filled states and at the Fermi level can be too high.", "These states are calculated without spin–orbit coupling, which would split Au 5d."], "caution": "Some of these results are doubtful; see the notes after them.", "structure": {"cell": {"a": 4.562, "b": 13.59, "c": 6.289}, "sites": [["Sc", "2a", 0, 0, 0], ["Au", "4l", 0, 0.5, 0.2602], ["Au", "8n", 0, 0.1732, 0.2532], ["Zn", "2d", 0, 0, 0.5], ["Zn", "4i", 0, 0.3383, 0], ["Zn", "4j", 0, 0.3377, 0.5]], "relaxed_in": "r²SCAN", "starting_structure": "a calculated one from the Alexandria database"}, "values": {"filled_shells": {"Sc 3d": {"electrons_per_atom": 2.1, "centre_eV": -2.84, "lower_mark_eV": -6.7, "upper_mark_eV": -0.3}, "Au 5d": {"electrons_per_atom": 9.7, "centre_eV": -5.16, "lower_mark_eV": -7.0, "upper_mark_eV": -3.8}, "Zn 3d": {"electrons_per_atom": 10.0, "centre_eV": -7.89, "lower_mark_eV": -8.3, "upper_mark_eV": -6.8}}, "states_at_the_fermi_level_per_eV_per_atom": 0.3, "mean_states_per_eV_per_atom_in_ranges_from_the_fermi_level": {"−1.5 to 0 eV": 0.29, "−0.3 to 0 eV": 0.28, "0 to 0.3 eV": 0.28, "0 to 1.5 eV": 0.35}, "shares_at_the_fermi_level_percent": {"Sc 3d": 24, "Au 5d": 11, "Zn 3d": 1, "the rest": 64}, "states_at_the_fermi_level_per_eV_per_atom_of_its_element": {"Sc 3d": 0.86, "Au 5d": 0.065, "Zn 3d": 0.006}}, "ground_state": {"method": "r²SCAN", "program": "our DFT code", "energy_above_hull_meV_per_atom": 41, "magnetic_order": "none"}, "notes_on_the_results": {"notes": ["Within 1.5 eV of the Fermi level the density of states, per eV and atom and averaged over about 0.1 eV, is highest (0.43) at +0.95 eV. Within 1.5 eV of the Fermi level it is lowest (0.26) at −0.50 eV.", "The rest of the states lies in shells that aren't named, such as most elements' outer s, or in no orbital, as between the atoms. At the Fermi level it is so large that the named shells are a poor description. Most metals' empty p shells aren't projected on, so their neighbours' counts and shares take in part of that weight."]}, "run_times": {"this_property": ["Our DFT code, r²SCAN single point with density of states (12 atoms, 384 k-points, 2,475-point k-mesh for the density of states): 28 s on 16 vCPUs (AMD EPYC)."]}}